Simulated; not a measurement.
{"formula": "AgTiO3", "space_group": "P-1", "property": "electric field gradients and quadrupole couplings", "method": {"name": "r²SCAN", "program": "dft", "known_error": "In our tests on 74 crystals, none a known magnet or with a U, 83 quadrupole couplings lay typically 10% from the measured ones, but small ones can be far off, and in four salts with nearly degenerate d orbitals Fe's Mössbauer splittings were mostly 1.6 to 3 times too large."}, "notes": ["The gradients are for atoms at rest. Vzz is the tensor's principal value of largest size. A coupling is the size of eQVzz/h, for the isotope's tabulated quadrupole moment Q (Stone, IAEA, INDC(NDS)-0833, 2021). A site's number counts its element's sites in the structure's order.", "The gradients are those of the magnetic state, whose order, uneven filling of the orbitals or slight distortion can give a site a gradient or an asymmetry that the structure's symmetry forbids. Where it makes a site's atoms differ, the largest is given. An NQR line leaves out the hyperfine field of that order, which would split it.", "The remaining notes are on the crystal's structure and ground state.", "r²SCAN can choose the wrong magnetic order, or give one to a crystal that really has none."], "caution": "Some of these results are doubtful; see the notes after them.", "structure": {"cell": {"a": 3.615, "b": 8.145, "c": 8.809, "alpha": 104.51, "beta": 97.93, "gamma": 93.44}, "sites": [["Ag", "1a", 0, 0, 0], ["Ag", "1h", 0.5, 0.5, 0.5], ["Ag", "2i", 0.0296, 0.8595, 0.5793], ["Ti", "2i", 0.2184, 0.5605, 0.8648], ["Ti", "2i", 0.37, 0.7762, 0.2237], ["O", "2i", 0.1379, 0.2895, 0.7763], ["O", "2i", 0.1912, 0.595, 0.6709], ["O", "2i", 0.2956, 0.7803, 0.0025], ["O", "2i", 0.2846, 0.499, 0.1071], ["O", "2i", 0.4169, 0.0048, 0.3077], ["O", "2i", 0.4721, 0.7293, 0.4544]], "relaxed_in": "r²SCAN", "starting_structure": "a calculated one from the Alexandria database"}, "values": {"sites": {"Ag1": {"Vzz_1e21_V_per_m2": -15.9, "asymmetry": 0.39}, "Ag2": {"Vzz_1e21_V_per_m2": -13.2, "asymmetry": 0.47}, "Ag3": {"Vzz_1e21_V_per_m2": 7.82, "asymmetry": 0.24}, "Ti1": {"Vzz_1e21_V_per_m2": 3.8, "asymmetry": 0.65, "Vzz_axis": "at 48° to its shortest bond (to O)", "isotope": "49Ti", "quadrupole_coupling_size_MHz": 22.7, "highest_NQR_line_MHz": 4.64}, "Ti2": {"Vzz_1e21_V_per_m2": -3.39, "asymmetry": 0.82, "Vzz_axis": "towards a neighbouring O", "isotope": "49Ti", "quadrupole_coupling_size_MHz": 20.2, "highest_NQR_line_MHz": 4.02}, "O1": {"Vzz_1e21_V_per_m2": -2.07, "asymmetry": 0.9, "isotope": "17O", "quadrupole_coupling_size_MHz": 1.28, "highest_NQR_line_MHz": 0.345}, "O2": {"Vzz_1e21_V_per_m2": 9.56, "asymmetry": 0.1, "isotope": "17O", "quadrupole_coupling_size_MHz": 5.92, "highest_NQR_line_MHz": 1.77}, "O3": {"Vzz_1e21_V_per_m2": 3.17, "asymmetry": 0.5, "isotope": "17O", "quadrupole_coupling_size_MHz": 1.96, "highest_NQR_line_MHz": 0.564}, "O4": {"Vzz_1e21_V_per_m2": 1.6, "asymmetry": 0.43, "isotope": "17O", "quadrupole_coupling_size_MHz": 0.988, "highest_NQR_line_MHz": 0.287}, "O5": {"Vzz_1e21_V_per_m2": 8.3, "asymmetry": 0.35, "isotope": "17O", "quadrupole_coupling_size_MHz": 5.14, "highest_NQR_line_MHz": 1.51}, "O6": {"Vzz_1e21_V_per_m2": -9.32, "asymmetry": 0.45, "isotope": "17O", "quadrupole_coupling_size_MHz": 5.77, "highest_NQR_line_MHz": 1.67}}}, "ground_state": {"method": "r²SCAN", "program": "dft", "energy_above_hull_meV_per_atom": 61, "magnetic_order": "antiferromagnetic"}, "notes_on_the_results": {"notes": ["Where the asymmetry is near 1, Vzz's sign and axis say little.", "The remaining notes are on the crystal's structure and ground state.", "In r²SCAN, a gap as narrow as this crystal's is often half the real one, or less."]}, "run_times": {"this_property": ["r²SCAN single point with electric field gradients (40 atoms, 210 k-points, spin-polarised): 2.3 min on 16 vCPUs (AMD EPYC)."]}}